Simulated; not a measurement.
{"fragment": "Cu(P(CH3)3)Cp", "formula": "CuPC8H14", "covered_by": "C2H5*, 11 in the cell, or 6.0 a nm²", "abbreviations": {"Cp": "cyclopentadienyl, C5H5"}, "face": "θ-CuAl₂(001)", "about": "Part of a network of reactions for the thermal atomic layer deposition of CuAl2 on itself. The slab was cut from the crystal at rev-vdW-DF2's lattice (a = 6.044, c = 4.870 Å), and is 7.1 Å thick, with its lowest 55% of atoms held and Al outermost. In rev-vdW-DF2 it had the lowest surface energy of 29 endings of 9 low-index faces that aren't polar, each in its smallest cell, at chemical potentials midway between those of the film's equilibria with its two neighbouring solids. In rev-vdW-DF2's tests of this slab with Cl, CO and an adatom, a finer k-mesh than the energies' moved an energy of adsorption by up to 0.07 eV (5.8%), a wider cell (where the site was the same) by 0.02 eV (1.8%), and more held layers by 0.10 eV (8.0%), where the percentages are of those energies' mean size. The film is taken to be this form of the crystal, though it may grow in another, or be amorphous.", "method": "Plane-wave PAW DFT in our DFT code. rev-vdW-DF2 made the structures and vibrations, from starts that learned potentials proposed, and r²SCAN+rVV10, optB88-vdW and RPBE are single points on those structures. optB88-vdW is close kin to rev-vdW-DF2, so their agreement shows little. RPBE has no dispersion, so it binds large fragments too weakly, to the slab and to each other. A star marks what is adsorbed. Energies are electronic, with no zero-point energy unless they say so. PET-MAD ran with D3 dispersion. The slab is Al80Cu30, with its lowest 60 atoms held, in a cell of 1.83 nm² by 30 Å, with a dipole correction. Its k-mesh is 2×2 shifted for structures and 3×3 for energies, which are extrapolated from a Gaussian smearing of 0.2 eV. Each energy had a search for lower electronic states. rev-vdW-DF2's also tested for a magnet, and the other methods have spin only where it found one. In a bond or a structure the slab's atoms are marked (s) and the layer's (l), and z is from the slab's highest atom under the layer alone. Atoms count as bonded within 1.22 times the sum of their covalent radii plus 0.1 Å, and hollows of different stacking aren't told apart. Wavenumbers are with the slab held still, so by the reduced mass the stretch of a bond to one of its atoms is too low, by up to about half where that atom is much the lighter. The layer is held still too, so the stretch of a heavy atom's bond to one of its light atoms can be several times too low. The layer's copies are spectators, and whatever the equation names is added to them. Every structure has that same count, which stay whole on the slab but are arranged anew, and its energy is taken against the layer alone, as its own search arranged it, which needn't be the lowest way. What is added can squeeze the spectators into the rest of a small cell, which can cost more than on a wide face at this coverage. Only a metal atom that is added, bare or in a complex, may bond to spectators, and not if one of its ligands is their like. Any other bond to one counts as another species, and so as another step. Whether such a layer would form, or last at a process's temperature, isn't tested here.", "the_layer_alone_in_rev-vdW-DF2": {"copies_by_their_bonds": {"C to 1 Al": 11}, "it_rebuilds_the_face": "It moves atoms of the slab by up to about 0.9 Å."}, "known_errors": ["Against 9 binding energies of H, O and small molecules on Ru, Rh and Ir, derived from measurements, the mean absolute error was 0.33 eV (29% of the mean size) in rev-vdW-DF2, 0.49 (43%) in r²SCAN+rVV10, 0.33 (29%) in optB88-vdW and 0.29 (25%) in RPBE. In rev-vdW-DF2, all of them were too strong. RPBE's error is mostly that of NH₃ and two alkanes, which it binds too weakly or not at all. In rev-vdW-DF2, 7 differences between them of over 0.2 eV (0.61 on average) were 25% off, and 100% had the right sign. So rev-vdW-DF2 missed our pass mark (0.2 eV and 25%, with differences under 50% off and 85% right in sign). Trends between faces are barely tested. No measured case had a halogen, a precursor or a large ligand, or was on Mo or a compound.", "In all 26 whole reactions that were checked against tabulated enthalpies (of metal halides, carbonyls and RuO₄), all four methods put the way from the gaseous precursor to the film too far uphill, by a mean 1.6 to 1.9 eV a molecule (47% to 57% of the mean size). Their spread doesn't show this error, and how it's shared among the steps is unknown.", "That check is of clean faces. Among spectators only two values were checked, water's binding among O on Ru and CO's barrier to burning among O on Rh (with 0.44 of a layer, against the measured 0.5), and the mean absolute error was 0.18 eV (20% of the mean size) in rev-vdW-DF2, 0.33 (37%) in r²SCAN+rVV10, 0.18 (21%) in optB88-vdW and 0.27 (30%) in RPBE. These are too few for a pass.", "A lower arrangement may exist. A fragment that is no step's reactant has seldom had such a start.", "Of 161 random states and tops on covered faces, a search twice as long from another seed found one lower by over 0.1 eV for 29 (18%), by 1.12 eV at most, and only a higher one for 25. It found one for 1 of the 2 that had none.", "In 14 random cases with no spin in the narrower cells, VASP's r²SCAN+rVV10 gave the saddles' heights over their two ends within 0.008 eV of this program's on average (1.0% of their mean size), and 0.04 eV at worst."], "search": "The learned potential PET-MAD relaxed 112 starts, and then 64 changes to the lowest. The starts brought the free molecule down onto the layer or into a hole in it, or took its poses from the clean face, so a lower form may lie behind a barrier. Some were set aside, as it broke up (23 starts); one of the slab's atoms left its site (8 starts); two spectators came within bonding distance (4 starts); a spectator rose out of contact with the slab (1 start). Another learned potential relaxed the lowest again. DFT relaxed 4 of the proposed structures.", "reaction": "Cu(P(CH3)3)Cp(g) → Cu(P(CH3)3)(Cp)*", "its_energy_eV": {"covered": {"rev-vdW-DF2": -0.58, "r²SCAN+rVV10": -0.59, "optB88-vdW": -0.79, "RPBE": 0.3, "range": "1.09 eV, 193% of their mean size (0.21 eV without RPBE)", "signs": "differ, but only by RPBE's"}, "clean": {"rev-vdW-DF2": -1.77, "r²SCAN+rVV10": -1.78, "optB88-vdW": -1.93, "RPBE": -0.47}}, "rise_from_the_clean_face_eV": {"rev-vdW-DF2": 1.19, "r²SCAN+rVV10": 1.19, "optB88-vdW": 1.14, "RPBE": 0.76, "range": "0.43 eV, 40% of their mean size (0.05 eV without RPBE)", "signs": "agree"}, "entrance": {"about": "A rough estimate of what it costs to get through the layer. PET-MAD pressed the molecule through the layer onto the slab and lifted it off in several ways, and DFT relaxed only the highest point of the lowest one or two, with the height of its centre held and springs that keep its bonds from stretching far, which can raise it. A point whose layer then moved by over 0.8 Å is passed over, so the easiest way in may be lower. It lay 2.6 Å from the slab. That is no saddle, it includes any rearranging of the layer, and the factor has no entropy. In rev-vdW-DF2 it takes 0.7 eV/Å to hold it there, so it's on a steep slope, and the top lies elsewhere. The layer moved by up to 0.7 Å in that relaxation, so a point further in may lie higher.", "above_the_free_molecule_eV": {"r²SCAN+rVV10": 1.91, "optB88-vdW": 1.72, "RPBE": 4.23, "signs": "agree"}, "°C": [200, 300, 400], "log10_Boltzmann_factor": {"rev-vdW-DF2": [-21.1, -17.4, -14.8], "r²SCAN+rVV10": [-20.3, -16.8, -14.3], "optB88-vdW": [-18.3, -15.1, -12.9], "RPBE": [-45.1, -37.2, -31.7], "range": [26.8, 22.1, 18.8], "range_without_RPBE": [2.8, 2.3, 1.9]}}, "in_rev-vdW-DF2": {"bonded": "it lies clear of the slab", "bonded_on_the_clean_face": "Cu to 3 Al; C to 1 Al", "bonds_to_the_slab_Å": "none, and the nearest contact is 4.67 Å", "own_bonds_Å": {"Cu1–P6": 2.11, "C2–P6": 1.84, "P6–C7": 1.84, "P6–C11": 1.84, "Cu1–C15": 2.2, "Cu1–C17": 2.21, "C15–C17": 1.43, "Cu1–C19": 2.21, "C17–C19": 1.43, "Cu1–C21": 2.2, "C19–C21": 1.43, "Cu1–C23": 2.19, "C15–C23": 1.43, "C21–C23": 1.43}, "bader_charge_e": 0.03, "bader_charges_e": {"Cu1": 0.33, "C2": -0.53, "P6": 1.58, "C7": -0.53, "C11": -0.52, "C15": -0.13, "C17": -0.13, "C19": -0.13, "C21": -0.13, "C23": -0.13}, "work_function_eV": {"the_layer_alone": 4.17, "with_it": 4.14}, "wavenumbers_cm-1": "23 31 35 39 52 55 62 64 66 162 164 189 195 200 204 216 218 254 258 287 398 600 602 656 704 706 738 744 752 767 827 828 833 833 844 846 929 930 941 991 993 1037 1038 1108 1239 1266 1268 1288 1325 1326 1397 1407 1408 1409 1409 1413 1416 1428 2936 2938 2943 3018 3020 3025 3033 3038 3040 3119 3125 3136 3140 3150", "to_the_nearest_spectators_Å": ["H22–H(l) 2.40", "H24–H(l) 2.43", "H10–H(l) 2.50"], "structure_Å": "Cu1 0.00 0.00 6.20; C2 1.82 2.71 5.42; H3 1.92 2.33 4.39; H4 1.84 3.81 5.40; H5 2.66 2.34 6.01; P6 0.25 2.09 6.15; C7 -1.01 3.04 5.20; H8 -0.99 2.72 4.15; H9 -2.01 2.82 5.60; H10 -0.82 4.12 5.25; C11 0.22 2.96 7.77; H12 0.36 4.04 7.64; H13 1.02 2.56 8.41; H14 -0.74 2.77 8.26; C15 0.83 -1.93 6.87; H16 1.77 -2.03 7.40; C17 -0.45 -1.75 7.47; H18 -0.66 -1.71 8.53; C19 -1.42 -1.68 6.42; H20 -2.49 -1.56 6.54; C21 -0.73 -1.80 5.17; H22 -1.18 -1.79 4.19; C23 0.66 -1.95 5.45; H24 1.46 -2.09 4.72; H(l) -2.45 -2.21 2.19; H(l) 2.16 -1.63 2.43; H(l) -0.82 5.31 3.05"}, "notes": ["Cu(P(CH3)3)(Cp)* is bound differently on the clean face (Cu to 3 Al; C to 1 Al), so the two faces' values are of unlike states."], "doubts": ["Some of these results are doubtful; see the notes after them."], "notes_on_the_results": {"doubts": ["Cu(P(CH3)3)(Cp)*, with the layer, moves an atom of the slab by about 0.93 Å, so it doesn't simply lie on the face as that was cut.", "On PET-MAD 30 of 112 starts of Cu(P(CH3)3)(Cp)* broke up, so it may split where it reaches the slab, as most of those starts put it in a ready hole in the layer. Its state is only the lowest that stayed whole."]}, "run_times": ["a search for a fragment's layers with the learned potential PET-MAD (250 atoms): 13,438 s on 16 vCPUs (AMD EPYC).", "anneals by molecular dynamics, and relaxations with a learned potential, and not DFT (187 atoms): 64 s on one shared H100.", "relaxations with a learned potential, and not DFT, 2 runs (187 to 211 atoms): 2 to 3 s each on one shared H100.", "rev-vdW-DF2 relaxation of a slab in our DFT code, 8 runs (187 to 211 atoms): 114 to 1,828 s each on 16 vCPUs (AMD EPYC, Intel Xeon).", "rev-vdW-DF2 single point on a slab in our DFT code, with a search for lower electronic states, 5 runs (187 atoms): 57 to 333 s each on 16 vCPUs (AMD EPYC, Intel Xeon).", "a search for a fragment's poses with the learned potential PET-MAD (134 atoms): 1,659 s on 16 vCPUs (Intel Xeon).", "a search for a fragment's poses among spectators with the learned potential PET-MAD (211 atoms): 5,208 s on 16 vCPUs (AMD EPYC).", "r²SCAN+rVV10 single point on a slab in our DFT code, with a search for lower electronic states, 2 runs (187 atoms): 352 to 516 s each on 16 vCPUs (AMD EPYC, Intel Xeon).", "optB88-vdW single point on a slab in our DFT code, with a search for lower electronic states, 2 runs (187 atoms): 82 to 160 s each on 16 vCPUs (AMD EPYC).", "RPBE single point on a slab in our DFT code, with a search for lower electronic states, 2 runs (187 atoms): 69 to 114 s each on 16 vCPUs (AMD EPYC, Intel Xeon).", "rev-vdW-DF2 single point on a slab in our DFT code, with a search for lower electronic states, 2 runs (211 atoms): 177 to 295 s each on 32 vCPUs (AMD EPYC, Intel Xeon).", "rev-vdW-DF2 force constants of an adsorbate by finite differences in our DFT code, 4 runs (211 atoms): 1,009 to 2,507 s each on 16 vCPUs (AMD EPYC, Intel Xeon).", "r²SCAN+rVV10 single point on a slab in our DFT code, with a search for lower electronic states, 2 runs (211 atoms): 145 to 333 s each on 32 vCPUs (AMD EPYC, Intel Xeon).", "optB88-vdW single point on a slab in our DFT code, with a search for lower electronic states, 2 runs (211 atoms): 57 to 67 s each on 32 vCPUs (AMD EPYC).", "RPBE single point on a slab in our DFT code, with a search for lower electronic states, 2 runs (211 atoms): 69 to 92 s each on 32 vCPUs (Intel Xeon).", "rev-vdW-DF2 relaxation with a molecule's height held in our DFT code, with the learned potential PET-MAD choosing the steps, 2 runs (211 atoms): 433 to 1,138 s each on 16 vCPUs (AMD EPYC, Intel Xeon)."]}